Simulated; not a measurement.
{"formula": "Al2SiO5", "space_group": "Pnma", "property": "band gap", "method": {"name": "HSE06, without phonons or spin–orbit coupling, but for the values that name the coupling", "program": "dft"}, "notes": ["HSE06's band edges were sought on its k-mesh, at points where the ground state's bands lie at or near their edges, and where its own levels pointed to a narrower gap. So a place that symmetry doesn't fix is usually taken from those bands, and is only rough.", "Coordinates of k are in the reciprocal axes of the conventional cell."], "structure": {"cell": {"a": 7.68, "b": 5.766, "c": 7.5}, "sites": [["Al", "4a", 0, 0, 0], ["Al", "4c", 0.1548, 0.25, 0.3574], ["Si", "4c", 0.3403, 0.25, 0.8464], ["O", "4c", 0.0018, 0.25, 0.5231], ["O", "4c", 0.0665, 0.25, 0.143], ["O", "4c", 0.4091, 0.25, 0.6399], ["O", "8d", 0.2227, 0.0142, 0.8743]], "relaxed_in": "r²SCAN", "starting_structure": "a measured one from the Crystallography Open Database"}, "values": {"band_gap_eV": 7.07, "gap_type": "indirect", "valence_top_at": "near k = (0, 0.21, 0.31)", "conduction_bottom_at": "Γ", "least_direct_gap_eV": 7.23, "least_direct_gap_at": "near k = (0, 0.03, 0)", "band_gap_with_spin_orbit_eV": 7.07}, "measured": ["Measured: band gap 9.1 eV (single crystal, XPS valence edge plus core-level electron energy loss onset)."], "ground_state": {"method": "r²SCAN", "program": "dft", "energy_above_hull_meV_per_atom": 0, "band_gap_eV": 5.96, "magnetic_order": "none"}, "notes_on_the_results": {"notes": ["Spin–orbit coupling doesn't change the gap in r²SCAN on this structure, and so is taken not to change HSE06's."], "on_the_method": {"known_error": "In our tests on 19 crystals other than halides to which it gave over 6 eV, HSE06 missed the measured gap, mostly an edge of absorption, by 0.65 eV on average, and was usually too narrow."}}, "run_times": {"this_property": ["HSE06 single point with band energies (32 atoms, 16 k-points, bands at 2 k-points): 62 s on 16 vCPUs (AMD EPYC).", "r²SCAN+SOC single point with band energies (32 atoms, 36 k-points, with a search for the band edges): 9.2 min on 16 vCPUs (AMD EPYC).", "Together these used 2.7 vCPU-hours.", "Of these, the runs added for a study of the band edges with spin–orbit coupling used 2.4 vCPU-hours."]}}